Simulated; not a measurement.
{"formula": "Sc2Mn2Sn2C", "space_group": "C2/m", "property": "orbital make-up of the electronic states", "method": {"name": "r²SCAN, with Löwdin's projections of the states", "program": "our DFT code", "known_error": "In our tests on 61 crystals, our DFT code and VASP agreed within 0.05 eV on a centre and 1 point on a share nine times in ten, but another choice of orbitals often changes a share by 10 to 60% of itself, and typically moves a centre by 0.1 eV, or by 0.3 for an early metal's d and 0.7 for a metal's p."}, "notes": ["Our DFT code projects the states on free atoms' orbitals, made orthogonal by Löwdin's method, and our own script averages over energy, so counts and shares are approximate.", "A shell's centre is the mean energy of the middle 80% of its filled states, over all its element's atoms, and its marks are the means around their 10% and 90% points. Its count includes its share of the bonds, so a formally empty shell has one too.", "Energies are from the Fermi level, and states are counted down to −12 eV, or −17 for Sc 3d, Sn 5s, Sn 5p and C 2p. A shell may have gaps between its marks, so its centre is a mean and needn't be a level. Weight in a distant band can pull a mark far out, and the centre too.", "Densities of states are of both spins, and are converged to about 5%, except beside narrow peaks and in dips. Those at the Fermi level are averaged over about 0.1 eV, so beside a steep edge they take in its tail.", "The rest of the states lies in shells that aren't named, such as most elements' outer s, or in no orbital, as between the atoms. Most metals' empty p shells aren't projected on, so their neighbours' counts and shares take in part of that weight.", "The d shell of Sc is wide enough to take in part of the neighbours' states, so its weight in the filled states and at the Fermi level can be too high.", "These states are calculated without spin–orbit coupling, which would split Sn 5p.", "The remaining notes are on the crystal's structure and ground state.", "r²SCAN can give a metal moments that are too large, or that the real one lacks, and can choose the wrong order."], "values": {"filled_shells": {"Sc 3d": {"electrons_per_atom": 1.9, "centre_eV": -2.32, "lower_mark_eV": null, "upper_mark_eV": -0.4}, "Mn 3d": {"electrons_per_atom": 5.7, "centre_eV": -2.98, "lower_mark_eV": -4.5, "upper_mark_eV": -1.0}, "Sn 5s": {"electrons_per_atom": 1.5, "centre_eV": -7.63, "lower_mark_eV": -9.6, "upper_mark_eV": -2.9}, "Sn 5p": {"electrons_per_atom": 3.1, "centre_eV": -2.91, "lower_mark_eV": -6.2, "upper_mark_eV": -0.7}, "C 2p": {"electrons_per_atom": 3.5, "centre_eV": -3.49, "lower_mark_eV": -4.9, "upper_mark_eV": -1.6}}, "states_at_the_fermi_level_per_eV_per_atom": 0.37, "mean_states_per_eV_per_atom_in_ranges_from_the_fermi_level": {"−1.5 to 0 eV": 0.51, "−0.3 to 0 eV": 0.49, "0 to 0.3 eV": 0.4, "0 to 1.5 eV": 0.71}, "shares_at_the_fermi_level_percent": {"Sc 3d": 33, "Mn 3d": 32, "Sn 5p": 20, "C 2p": 4, "Sn 5s": 3, "the rest": 8}, "states_at_the_fermi_level_per_eV_per_atom_of_its_element": {"Sc 3d": 0.43, "Mn 3d": 0.42, "Sn 5s": 0.037, "Sn 5p": 0.27, "C 2p": 0.095}}, "structure": {"cell": {"a": 11.48, "b": 3.342, "c": 7.379, "beta": 118.06}, "sites": [["Sc", "4i", 0.4606, 0, 0.7633], ["Mn", "4i", 0.1816, 0, 0.0504], ["Sn", "4i", 0.1545, 0, 0.6403], ["C", "2a", 0, 0, 0]], "relaxed_in": "r²SCAN", "starting_structure": "a calculated one from the Alexandria database"}, "ground_state": {"method": "r²SCAN", "program": "our DFT code", "energy_above_hull_meV_per_atom": 38, "magnetic_order": "antiferromagnetic"}, "notes_on_the_results": {"notes": ["Part of Sc 3d lies far down, among the s bands, which pull its lower mark down to −6.9 eV, so that isn't given as a value.", "Within 1.5 eV of the Fermi level the density of states, per eV and atom and averaged over about 0.1 eV, is highest (1.01) at +1.20 eV. Within 1.5 eV of the Fermi level it is lowest (0.33) at −0.70 eV."]}, "run_times": {"this_property": ["Our DFT code, r²SCAN single point with density of states (14 atoms, 11×11×11 k-mesh, 21×21×21 k-mesh for the density of states, spin-polarised): 14 min on 16 vCPUs (AMD EPYC)."]}}